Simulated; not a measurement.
{"formula": "Co3Ir2Pt2", "space_group": "C2/m", "property": "magnetic ground state among collinear orders", "method": {"name": "r²SCAN", "program": "dft", "known_error": "On metals of V to Ni other than oxides and halides in our tests, it told rightly whether a magnet has a net moment or is an antiferromagnet in 82 of 96, made strong magnets' net moments 14% too large on average, and gave moments to 13 of 22 that have no magnetic order. Its competing phases and elements may have used any of our builds. Put on one zero, their energies agreed within 0.13 meV per atom in nine of ten, but about one magnetic run in fifty ended in another state."}, "notes": ["The moments are spins alone, and a site's is that within a sphere whose radius is about 0.4 of its atom's shortest bond.", "A label such as Co1 counts that element's sites, in the structure's order.", "The values with spin–orbit coupling rest on a further run, with no atom moved and the spins started along c. All the others leave it out.", "Moments that are too large can reverse the polarisation's sign, as they do in iron.", "r²SCAN puts the magnetic metals Cr, Fe and Co too low in energy beside many of their compounds, so one that has been made can seem unstable, most of all where that element is among its competing phases.", "In our tests r²SCAN made most magnetic metals' net moments too large, a few by over half. A weak moment can be several times too large, and even a large one may not be real."], "caution": "Some of these results are doubtful; see the notes after them.", "values": {"magnetic_order": "ferromagnetic", "kind_of_order_is_decided_in_this_method": true, "net_moment_μB_per_formula_unit": 7.39, "magnetisation_T": 0.92, "site_moments_μB": {"Co1": 2.18, "Co2": 2.11, "Ir": 0.38, "Pt": 0.31}, "spin_polarisation_at_fermi_level_percent": -29, "with_spin_orbit": {"sizes_of_spin_moments_μB": {"Co": 2.11, "Ir": 0.35, "Pt": 0.3}, "net_spin_moment_μB_per_formula_unit": 7.27}, "without_it_on_the_same_k_points": {"sizes_of_spin_moments_μB": {"Co": 2.13, "Ir": 0.37, "Pt": 0.31}, "net_spin_moment_μB_per_formula_unit": 7.39}, "list_of_orders": [{"order": "parallel spins", "energy_meV_per_magnetic_atom": 0}, {"order": "spins opposed in none of the Co2–Co2 pairs at 2.56 Å, none of the Co1–Co2 pairs at 2.70 Å and half at 3.77 Å", "energy_meV_per_magnetic_atom": 9.1}, {"order": "spins opposed in none of the Co2–Co2 pairs at 2.56 Å, none of the Co1–Co2 pairs at 2.70 Å and all at 3.77 Å", "energy_meV_per_magnetic_atom": 25}, {"order": "spins opposed in all of the Co2–Co2 pairs at 2.56 Å, none of the Co1–Co2 pairs at 2.70 Å and none at 3.77 Å", "energy_meV_per_magnetic_atom": 73}]}, "structure": {"cell": {"a": 8.374, "b": 3.811, "c": 5.911, "beta": 97.99}, "sites": [["Co", "2a", 0, 0, 0], ["Co", "4i", 0.4295, 0, 0.2945], ["Ir", "4i", 0.1387, 0, 0.4289], ["Pt", "4i", 0.2906, 0, 0.8617]], "relaxed_in": "r²SCAN", "starting_structure": "a calculated one from the Alexandria database"}, "ground_state": {"method": "r²SCAN", "program": "dft", "energy_above_hull_meV_per_atom": 77}, "notes_on_the_results": {"notes": ["By their coarse meshes of k-points, the list's energies can be several meV off.", "The polarisation is averaged over about 0.1 eV, and is negative since it favours the minority spin.", "This is the lowest state found from 16 collinear starts. The list's distances and energies, per Co, are from rougher runs with fewer k-points, on the structure relaxed from parallel spins. With the two compared states relaxed and with the full k-points, the best other state of short period (spins opposed in none of the Co2–Co2 pairs at 2.56 Å, none of Co1–Co2 at 2.70 Å and all at 3.77 Å) lies 18.1 meV per Co higher. An order that turns over less often, as with two layers up and two down, or unevenly, as with one spin in four, lies closer to parallel spins, at +7.4 meV per Co with the full k-points, but isn't counted as the best other state. The list leaves out further states, from +56 up."]}}